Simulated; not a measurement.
{"material": "amorphous P₂Si₂O₉ on 4H-SiC", "family": "amorphous insulators on GaN and silicon carbide", "design": {"channel": "4H-SiC", "host": "P", "guest": "Si", "share": 0.5, "nitrogen": 0}, "what": "one periodic stack of amorphous P₂Si₂O₉ and 4H-SiC(0001), with two interfaces", "formula": "C120H24O84P16Si136", "method": "Quenched from the melt with the learned potential PET-MAD, and partly relaxed in r²SCAN with the channel's inner planes held. The barriers use this stack's line-up, HSE06 edges for the channel, and dielectric-dependent PBE0 edges for the vibrating glass. The channel is two mirrored halves, whose backs are capped with hydrogen and face each other across a gap.", "check_against_measurements": {"summary": "Barriers for holes were compared with 18 photoemission values from three groups, mostly of simple oxides on GaN. A change of insulator within one group's values was 0.63 eV off, against 1.03 eV for predicting no change, but among the metal oxides alone it was hardly better than predicting no change. Barriers for electrons failed the same check (1.6 eV off, no better than no change), and oxynitrides, the interface's own dipole and the other properties are unchecked.", "properties": {"barrier for holes": {"bar": "missed, with an error in a change of 0.63 eV, where 0.5 was allowed and predicting no change gives 1.03", "least_change_taken_as_resolved": "0.65 eV"}}, "failed": {"barrier for electrons": "an error in a change of 1.63 eV, against a bar of 0.50 and 1.60 for predicting no change"}}, "known_limit": "Against 12 measured cases on GaN and SiC, ten of this method's conduction edges were within about 0.8 eV, as often high as low. MgO's was about 3 eV too low, and that of an oxide of Al and Ti 1.5 eV too high. So a change in the barrier for electrons between insulators was no better than predicting none.", "caveats": ["By our own rule, a cell is partly crystallised if its cations' strongest Bragg peak is over half a perfect crystal's. Glassy ones have 0.15 to 0.4 of it, and some lie between.", "The hybrid's gaps of these glasses can miss those of real films by about 2 eV either way. Silica's is 9.9 eV against a measured 8.9 (Afanas'ev and Stesmans, 2000), and MgO's barriers on GaN are 2.3 eV for holes and 0.1 for electrons, against a measured 1.2 and 2.8 (Supardan and colleagues, 2019)."], "against_photoemission": "This very pair wasn't compared. In the check's SiO₂ on 4H-SiC, the insulator's conduction edge over the channel's valence edge is 0.13 eV above one group's measured value, and the barrier for holes is 0.88 eV above one group's measured value. This design may miss by another amount.", "quench_ps": 13.8, "partly_crystallised": false, "strongest_bragg_peak_of_the_cations": 0.283, "barriers_ev": {"electrons": 4.368, "holes": 1.688}, "r2scan_gap_at_one_k_point_ev": 0.54, "largest_force_left_ev_angstrom": 0.123, "structure_from_learned_potential": {"lattice_angstrom": [[9.228, 5.328, 0.0], [-9.228, 5.328, 0.0], [0.0, 0.0, 46.397]], "sites_fractional": [["Si", 0.0025, 0.5004, 0.5892], ["Si", 0.1713, 0.8382, 0.5897], ["Si", 0.9953, 0.9964, 0.5913], ["Si", 0.168, 0.3357, 0.5905], ["Si", 0.3415, 0.6725, 0.592], ["Si", 0.3336, 0.1631, 0.5902], ["Si", 0.506, 0.4986, 0.5909], ["Si", 0.6628, 0.8307, 0.5915], ["Si", 0.5134, 0.0103, 0.5924], ["Si", 0.6715, 0.3367, 0.5905], ["Si", 0.8339, 0.666, 0.589], ["Si", 0.8395, 0.1715, 0.5886], ["C", 0.1716, 0.6698, 0.5786], ["C", 0.3406, 0.0017, 0.5773], ["C", 0.166, 0.1654, 0.5785], ["C", 0.3383, 0.5023, 0.5789], ["C", 0.5028, 0.8387, 0.5777], ["C", 0.5002, 0.3303, 0.5773], ["C", 0.6672, 0.6679, 0.5767], ["C", 0.831, 0.998, 0.5778], ["C", 0.6727, 0.1723, 0.5768], ["C", 0.8364, 0.5011, 0.5761], ["C", 0.0021, 0.8343, 0.5772], ["C", 0.0053, 0.3364, 0.575], ["Si", 0.1679, 0.6673, 0.5367], ["Si", 0.3353, 0.0004, 0.5364], ["Si", 0.1662, 0.1664, 0.5367], ["Si", 0.3343, 0.5007, 0.5369], ["Si", 0.5004, 0.8345, 0.5367], ["Si", 0.4998, 0.3326, 0.5364], ["Si", 0.6663, 0.6671, 0.5362], ["Si", 0.8325, 0.999, 0.5365], ["Si", 0.6673, 0.1677, 0.5362], ["Si", 0.8336, 0.4996, 0.5359], ["Si", 0.0002, 0.8336, 0.5362], ["Si", 0.0008, 0.3338, 0.5354], ["C", 0.1667, 0.5, 0.5229], ["C", 0.3333, 0.8333, 0.5229], ["C", 0.1667, 1.0, 0.5229], ["C", 0.3333, 0.3333, 0.5229], ["C", 0.5, 0.6667, 0.5229], ["C", 0.5, 0.1667, 0.5229], ["C", 0.6667, 0.5, 0.5229], ["C", 0.8333, 0.8333, 0.5229], ["C", 0.6667, 1.0, 0.5229], ["C", 0.8333, 0.3333, 0.5229], ["C", 0.0, 0.6667, 0.5229], ["C", 0.0, 0.1667, 0.5229], ["Si", 0.1667, 0.5, 0.4821], ["Si", 0.3333, 0.8333, 0.4821], ["Si", 0.1667, 1.0, 0.4821], ["Si", 0.3333, 0.3333, 0.4821], ["Si", 0.5, 0.6667, 0.4821], ["Si", 0.5, 0.1667, 0.4821], ["Si", 0.6667, 0.5, 0.4821], ["Si", 0.8333, 0.8333, 0.4821], ["Si", 0.6667, 1.0, 0.4821], ["Si", 0.8333, 0.3333, 0.4821], ["Si", 0.0, 0.6667, 0.4821], ["Si", 0.0, 0.1667, 0.4821], ["C", 0.1667, 0.6667, 0.4685], ["C", 0.3333, 0.0, 0.4685], ["C", 0.1667, 0.1667, 0.4685], ["C", 0.3333, 0.5, 0.4685], ["C", 0.5, 0.8333, 0.4685], ["C", 0.5, 0.3333, 0.4685], ["C", 0.6667, 0.6667, 0.4685], ["C", 0.8333, 0.0, 0.4685], ["C", 0.6667, 0.1667, 0.4685], ["C", 0.8333, 0.5, 0.4685], ["C", 0.0, 0.8333, 0.4685], ["C", 0.0, 0.3333, 0.4685], ["Si", 0.1667, 0.6667, 0.4278], ["Si", 0.3333, 0.0, 0.4278], ["Si", 0.1667, 0.1667, 0.4278], ["Si", 0.3333, 0.5, 0.4278], ["Si", 0.5, 0.8333, 0.4278], ["Si", 0.5, 0.3333, 0.4278], ["Si", 0.6667, 0.6667, 0.4278], ["Si", 0.8333, 0.0, 0.4278], ["Si", 0.6667, 0.1667, 0.4278], ["Si", 0.8333, 0.5, 0.4278], ["Si", 0.0, 0.8333, 0.4278], ["Si", 0.0, 0.3333, 0.4278], ["C", 1.0, 0.5, 0.4144], ["C", 0.1667, 0.8333, 0.4144], ["C", 0.0, 0.0, 0.4144], ["C", 0.1667, 0.3333, 0.4144], ["C", 0.3333, 0.6667, 0.4144], ["C", 0.3333, 0.1667, 0.4144], ["C", 0.5, 0.5, 0.4144], ["C", 0.6667, 0.8333, 0.4144], ["C", 0.5, 1.0, 0.4144], ["C", 0.6667, 0.3333, 0.4144], ["C", 0.8333, 0.6667, 0.4144], ["C", 0.8333, 0.1667, 0.4144], ["Si", 1.0, 0.5, 0.3736], ["Si", 0.1667, 0.8333, 0.3736], ["Si", 0.0, 0.0, 0.3736], ["Si", 0.1667, 0.3333, 0.3736], ["Si", 0.3333, 0.6667, 0.3736], ["Si", 0.3333, 0.1667, 0.3736], ["Si", 0.5, 0.5, 0.3736], ["Si", 0.6667, 0.8333, 0.3736], ["Si", 0.5, 1.0, 0.3736], ["Si", 0.6667, 0.3333, 0.3736], ["Si", 0.8333, 0.6667, 0.3736], ["Si", 0.8333, 0.1667, 0.3736], ["C", 0.1667, 0.6667, 0.36], ["C", 0.3333, 0.0, 0.36], ["C", 0.1667, 0.1667, 0.36], ["C", 0.3333, 0.5, 0.36], ["C", 0.5, 0.8333, 0.36], ["C", 0.5, 0.3333, 0.36], ["C", 0.6667, 0.6667, 0.36], ["C", 0.8333, 0.0, 0.36], ["C", 0.6667, 0.1667, 0.36], ["C", 0.8333, 0.5, 0.36], ["C", 0.0, 0.8333, 0.36], ["C", 0.0, 0.3333, 0.36], ["H", 0.1667, 0.6667, 0.3369], ["H", 0.3333, 0.0, 0.3369], ["H", 0.1667, 0.1667, 0.3369], ["H", 0.3333, 0.5, 0.3369], ["H", 0.5, 0.8333, 0.3369], ["H", 0.5, 0.3333, 0.3369], ["H", 0.6667, 0.6667, 0.3369], ["H", 0.8333, 0.0, 0.3369], ["H", 0.6667, 0.1667, 0.3369], ["H", 0.8333, 0.5, 0.3369], ["H", 0.0, 0.8333, 0.3369], ["H", 0.0, 0.3333, 0.3369], ["Si", 0.0031, 0.5068, 0.9984], ["Si", 0.1608, 0.8332, 0.0004], ["Si", 0.9966, 1.0, 0.9996], ["Si", 0.1601, 0.3327, 0.9993], ["Si", 0.3399, 0.6709, 0.9982], ["Si", 0.3296, 0.1709, 0.0003], ["Si", 0.5011, 0.501, 0.0011], ["Si", 0.6681, 0.8322, 0.0018], ["Si", 0.4952, 0.0068, 0.002], ["Si", 0.6651, 0.3363, 0.9984], ["Si", 0.8311, 0.6681, 0.0015], ["Si", 0.8199, 0.1569, 0.9994], ["C", 0.1714, 0.6694, 0.0125], ["C", 0.3265, 0.0013, 0.0135], ["C", 0.1624, 0.1683, 0.0133], ["C", 0.3312, 0.5007, 0.012], ["C", 0.5008, 0.8375, 0.0126], ["C", 0.4996, 0.3341, 0.0134], ["C", 0.6648, 0.666, 0.0158], ["C", 0.8321, 0.0001, 0.014], ["C", 0.6642, 0.1709, 0.014], ["C", 0.834, 0.5013, 0.0124], ["C", 0.9971, 0.8346, 0.0141], ["C", 0.992, 0.3319, 0.0112], ["Si", 0.168, 0.667, 0.0539], ["Si", 0.3318, 0.0002, 0.0545], ["Si", 0.1657, 0.167, 0.0542], ["Si", 0.3327, 0.5003, 0.0539], ["Si", 0.4997, 0.8336, 0.0542], ["Si", 0.5004, 0.3335, 0.0543], ["Si", 0.6666, 0.6665, 0.0554], ["Si", 0.8335, 0.0002, 0.0545], ["Si", 0.6668, 0.1682, 0.0545], ["Si", 0.8334, 0.4997, 0.0539], ["Si", 0.9994, 0.8338, 0.0546], ["Si", 0.9981, 0.3329, 0.0534], ["C", 0.1667, 0.5, 0.0677], ["C", 0.3333, 0.8333, 0.0677], ["C", 0.1667, 1.0, 0.0677], ["C", 0.3333, 0.3333, 0.0677], ["C", 0.5, 0.6667, 0.0677], ["C", 0.5, 0.1667, 0.0677], ["C", 0.6667, 0.5, 0.0677], ["C", 0.8333, 0.8333, 0.0677], ["C", 0.6667, 1.0, 0.0677], ["C", 0.8333, 0.3333, 0.0677], ["C", 0.0, 0.6667, 0.0677], ["C", 0.0, 0.1667, 0.0677], ["Si", 0.1667, 0.5, 0.1085], ["Si", 0.3333, 0.8333, 0.1085], ["Si", 0.1667, 1.0, 0.1085], ["Si", 0.3333, 0.3333, 0.1085], ["Si", 0.5, 0.6667, 0.1085], ["Si", 0.5, 0.1667, 0.1085], ["Si", 0.6667, 0.5, 0.1085], ["Si", 0.8333, 0.8333, 0.1085], ["Si", 0.6667, 1.0, 0.1085], ["Si", 0.8333, 0.3333, 0.1085], ["Si", 0.0, 0.6667, 0.1085], ["Si", 0.0, 0.1667, 0.1085], ["C", 0.1667, 0.6667, 0.1221], ["C", 0.3333, 0.0, 0.1221], ["C", 0.1667, 0.1667, 0.1221], ["C", 0.3333, 0.5, 0.1221], ["C", 0.5, 0.8333, 0.1221], ["C", 0.5, 0.3333, 0.1221], ["C", 0.6667, 0.6667, 0.1221], ["C", 0.8333, 0.0, 0.1221], ["C", 0.6667, 0.1667, 0.1221], ["C", 0.8333, 0.5, 0.1221], ["C", 0.0, 0.8333, 0.1221], ["C", 0.0, 0.3333, 0.1221], ["Si", 0.1667, 0.6667, 0.1628], ["Si", 0.3333, 0.0, 0.1628], ["Si", 0.1667, 0.1667, 0.1628], ["Si", 0.3333, 0.5, 0.1628], ["Si", 0.5, 0.8333, 0.1628], ["Si", 0.5, 0.3333, 0.1628], ["Si", 0.6667, 0.6667, 0.1628], ["Si", 0.8333, 0.0, 0.1628], ["Si", 0.6667, 0.1667, 0.1628], ["Si", 0.8333, 0.5, 0.1628], ["Si", 0.0, 0.8333, 0.1628], ["Si", 0.0, 0.3333, 0.1628], ["C", 1.0, 0.5, 0.1763], ["C", 0.1667, 0.8333, 0.1763], ["C", 0.0, 0.0, 0.1763], ["C", 0.1667, 0.3333, 0.1763], ["C", 0.3333, 0.6667, 0.1763], ["C", 0.3333, 0.1667, 0.1763], ["C", 0.5, 0.5, 0.1763], ["C", 0.6667, 0.8333, 0.1763], ["C", 0.5, 1.0, 0.1763], ["C", 0.6667, 0.3333, 0.1763], ["C", 0.8333, 0.6667, 0.1763], ["C", 0.8333, 0.1667, 0.1763], ["Si", 1.0, 0.5, 0.2171], ["Si", 0.1667, 0.8333, 0.2171], ["Si", 0.0, 0.0, 0.2171], ["Si", 0.1667, 0.3333, 0.2171], ["Si", 0.3333, 0.6667, 0.2171], ["Si", 0.3333, 0.1667, 0.2171], ["Si", 0.5, 0.5, 0.2171], ["Si", 0.6667, 0.8333, 0.2171], ["Si", 0.5, 1.0, 0.2171], ["Si", 0.6667, 0.3333, 0.2171], ["Si", 0.8333, 0.6667, 0.2171], ["Si", 0.8333, 0.1667, 0.2171], ["C", 0.1667, 0.6667, 0.2307], ["C", 0.3333, 0.0, 0.2307], ["C", 0.1667, 0.1667, 0.2307], ["C", 0.3333, 0.5, 0.2307], ["C", 0.5, 0.8333, 0.2307], ["C", 0.5, 0.3333, 0.2307], ["C", 0.6667, 0.6667, 0.2307], ["C", 0.8333, 0.0, 0.2307], ["C", 0.6667, 0.1667, 0.2307], ["C", 0.8333, 0.5, 0.2307], ["C", 0.0, 0.8333, 0.2307], ["C", 0.0, 0.3333, 0.2307], ["H", 0.1667, 0.6667, 0.2537], ["H", 0.3333, 0.0, 0.2537], ["H", 0.1667, 0.1667, 0.2537], ["H", 0.3333, 0.5, 0.2537], ["H", 0.5, 0.8333, 0.2537], ["H", 0.5, 0.3333, 0.2537], ["H", 0.6667, 0.6667, 0.2537], ["H", 0.8333, 0.0, 0.2537], ["H", 0.6667, 0.1667, 0.2537], ["H", 0.8333, 0.5, 0.2537], ["H", 0.0, 0.8333, 0.2537], ["H", 0.0, 0.3333, 0.2537], ["Si", 0.9569, 0.3359, 0.7427], ["O", 0.2884, 0.4965, 0.7994], ["O", 0.7399, 0.4726, 0.7661], ["O", 0.5325, 0.4917, 0.6256], ["P", 0.3031, 0.9785, 0.7464], ["Si", 0.5697, 0.0336, 0.7707], ["O", 0.2795, 0.3278, 0.9223], ["O", 0.6633, 0.34, 0.9628], ["O", 0.3641, 0.9845, 0.6637], ["O", 0.1468, 0.3383, 0.6258], ["O", 0.1207, 0.4449, 0.9177], ["O", 0.5036, 0.8714, 0.8526], ["O", 0.4381, 0.9521, 0.7477], ["O", 0.5277, 0.9995, 0.8047], ["P", 0.1362, 0.3282, 0.9302], ["O", 0.1748, 0.8362, 0.7343], ["O", 0.8998, 0.1906, 0.7172], ["O", 0.953, 0.7185, 0.768], ["O", 0.9735, 0.9776, 0.6262], ["Si", 0.6267, 0.0544, 0.9458], ["O", 0.2542, 0.7582, 0.9266], ["O", 0.4671, 0.2429, 0.9182], ["O", 0.3347, 0.7495, 0.8108], ["O", 0.1523, 0.9898, 0.8653], ["O", 0.3578, 0.6045, 0.8508], ["O", 0.9249, 0.9945, 0.7762], ["O", 0.3363, 0.3952, 0.739], ["P", 0.8873, 0.6656, 0.6816], ["O", 0.7029, 0.0131, 0.7629], ["P", 0.2736, 0.5806, 0.8224], ["Si", 0.3118, 0.1972, 0.9315], ["O", 0.012, 0.6682, 0.6681], ["O", 0.1458, 0.9992, 0.6663], ["O", 0.6706, 0.8093, 0.9669], ["O", 0.7345, 0.4441, 0.9084], ["O", 0.8704, 0.8868, 0.9137], ["P", 0.8813, 0.1661, 0.6854], ["O", 0.0096, 0.1718, 0.9231], ["O", 0.0675, 0.7878, 0.8256], ["O", 0.9743, 0.3203, 0.6712], ["O", 0.7314, 0.0891, 0.672], ["O", 0.1674, 0.0483, 0.9225], ["O", 0.3376, 0.9637, 0.837], ["P", 0.3912, 0.7484, 0.9305], ["P", 0.2846, 0.498, 0.7384], ["O", 0.3441, 0.0891, 0.7195], ["O", 0.8673, 0.8002, 0.673], ["P", 0.683, 0.3341, 0.7475], ["O", 0.5257, 0.5209, 0.9661], ["O", 0.1788, 0.8627, 0.6253], ["O", 0.4956, 0.0304, 0.9673], ["O", 0.5036, 0.8619, 0.668], ["O", 0.5351, 0.894, 0.9306], ["O", 0.8984, 0.5457, 0.8098], ["Si", 0.0936, 0.6853, 0.9431], ["O", 0.004, 0.4825, 0.6244], ["Si", 0.6801, 0.5036, 0.6392], ["Si", 0.001, 0.3392, 0.6367], ["Si", 0.0024, 0.8072, 0.736], ["O", 0.57, 0.3281, 0.7263], ["O", 0.9876, 0.6635, 0.9175], ["O", 0.8337, 0.7055, 0.8804], ["O", 0.989, 0.9966, 0.9648], ["O", 0.7734, 0.1088, 0.965], ["O", 0.3571, 0.6551, 0.7403], ["O", 0.6376, 0.8177, 0.6272], ["O", 0.6775, 0.3586, 0.6259], ["O", 0.6167, 0.2079, 0.7687], ["O", 0.1362, 0.819, 0.9655], ["Si", 0.5495, 0.0329, 0.6633], ["P", 0.7295, 0.7573, 0.8929], ["O", 0.6709, 0.864, 0.8869], ["Si", 0.0037, 0.0154, 0.9297], ["P", 0.852, 0.0771, 0.7834], ["Si", 0.503, 0.7278, 0.871], ["O", 0.497, 0.6271, 0.6672], ["O", 0.9973, 0.9421, 0.7262], ["P", 0.4687, 0.2116, 0.7014], ["O", 0.652, 0.6551, 0.92], ["O", 0.6656, 0.1748, 0.9216], ["P", 0.4267, 0.8937, 0.8272], ["O", 0.1151, 0.5385, 0.8294], ["O", 0.8132, 0.667, 0.9662], ["O", 0.8096, 0.0851, 0.8133], ["O", 0.8903, 0.6622, 0.7152], ["O", 0.1204, 0.427, 0.7294], ["O", 0.1634, 0.7441, 0.8653], ["O", 0.3201, 0.1352, 0.6262], ["Si", 0.9779, 0.9586, 0.6607], ["O", 0.3282, 0.187, 0.9659], ["O", 0.1472, 0.3336, 0.9643], ["Si", 0.6691, 0.666, 0.954], ["Si", 0.634, 0.3068, 0.9279], ["O", 0.8146, 0.6462, 0.6236], ["P", 0.9081, 0.5644, 0.7775], ["Si", 0.8674, 0.5814, 0.8927], ["O", 0.9572, 0.082, 0.6759], ["Si", 0.025, 0.6214, 0.8387], ["O", 0.8628, 0.1945, 0.6233], ["O", 0.5685, 0.153, 0.6901], ["O", 0.7314, 0.5326, 0.6729], ["O", 0.9906, 0.5005, 0.763], ["O", 0.0256, 0.5391, 0.9633], ["O", 0.9362, 0.241, 0.7709], ["P", 0.1731, 0.8809, 0.8509], ["O", 0.3655, 0.6897, 0.6275], ["O", 0.2861, 0.037, 0.7735], ["O", 0.4071, 0.6759, 0.9036], ["O", 0.3671, 0.6742, 0.961], ["P", 0.2557, 0.9967, 0.6455], ["O", 0.596, 0.6437, 0.8698], ["O", 0.4243, 0.2811, 0.6801], ["P", 0.5008, 0.7402, 0.6492], ["O", 0.91, 0.5282, 0.8639], ["O", 0.8056, 0.3387, 0.7301], ["O", 0.5498, 0.0432, 0.627]]}, "structure_after_r2scan": {"lattice_angstrom": [[9.228, 5.328, 0.0], [-9.228, 5.328, 0.0], [0.0, 0.0, 46.397]], "sites_fractional": [["Si", 0.0015, 0.4986, 0.5896], ["Si", 0.1702, 0.8362, 0.5899], ["Si", 0.9949, 0.9946, 0.5924], ["Si", 0.1673, 0.3342, 0.5908], ["Si", 0.3409, 0.6712, 0.5921], ["Si", 0.333, 0.1611, 0.5906], ["Si", 0.5048, 0.4966, 0.5907], ["Si", 0.6626, 0.829, 0.5914], ["Si", 0.5137, 0.0086, 0.5927], ["Si", 0.6704, 0.3349, 0.5905], ["Si", 0.8328, 0.664, 0.589], ["Si", 0.8388, 0.17, 0.5892], ["C", 0.1708, 0.6681, 0.5787], ["C", 0.3401, 1.0, 0.5774], ["C", 0.1656, 0.164, 0.5789], ["C", 0.3374, 0.501, 0.5788], ["C", 0.5024, 0.8372, 0.5777], ["C", 0.499, 0.3282, 0.5771], ["C", 0.6666, 0.6666, 0.5765], ["C", 0.8313, 0.997, 0.5782], ["C", 0.6723, 0.1707, 0.5769], ["C", 0.8362, 0.4997, 0.5761], ["C", 0.0013, 0.8329, 0.5774], ["C", 0.0044, 0.3347, 0.5751], ["Si", 0.1677, 0.667, 0.5369], ["Si", 0.3355, 0.0001, 0.5366], ["Si", 0.166, 0.166, 0.5371], ["Si", 0.3342, 0.5004, 0.5371], ["Si", 0.5003, 0.8344, 0.5368], ["Si", 0.4994, 0.3319, 0.5365], ["Si", 0.6662, 0.6669, 0.5363], ["Si", 0.8326, 0.9989, 0.5369], ["Si", 0.6673, 0.1674, 0.5364], ["Si", 0.8337, 0.4994, 0.536], ["Si", 0.9999, 0.8334, 0.5365], ["Si", 0.0006, 0.3335, 0.5357], ["C", 0.1667, 0.5, 0.5229], ["C", 0.3333, 0.8333, 0.5229], ["C", 0.1667, 1.0, 0.5229], ["C", 0.3333, 0.3333, 0.5229], ["C", 0.5, 0.6667, 0.5229], ["C", 0.5, 0.1667, 0.5229], ["C", 0.6667, 0.5, 0.5229], ["C", 0.8333, 0.8333, 0.5229], ["C", 0.6667, 1.0, 0.5229], ["C", 0.8333, 0.3333, 0.5229], ["C", 0.0, 0.6667, 0.5229], ["C", 0.0, 0.1667, 0.5229], ["Si", 0.1667, 0.5, 0.4821], ["Si", 0.3333, 0.8333, 0.4821], ["Si", 0.1667, 1.0, 0.4821], ["Si", 0.3333, 0.3333, 0.4821], ["Si", 0.5, 0.6667, 0.4821], ["Si", 0.5, 0.1667, 0.4821], ["Si", 0.6667, 0.5, 0.4821], ["Si", 0.8333, 0.8333, 0.4821], ["Si", 0.6667, 1.0, 0.4821], ["Si", 0.8333, 0.3333, 0.4821], ["Si", 0.0, 0.6667, 0.4821], ["Si", 0.0, 0.1667, 0.4821], ["C", 0.1667, 0.6667, 0.4685], ["C", 0.3333, 0.0, 0.4685], ["C", 0.1667, 0.1667, 0.4685], ["C", 0.3333, 0.5, 0.4685], ["C", 0.5, 0.8333, 0.4685], ["C", 0.5, 0.3333, 0.4685], ["C", 0.6667, 0.6667, 0.4685], ["C", 0.8333, 0.0, 0.4685], ["C", 0.6667, 0.1667, 0.4685], ["C", 0.8333, 0.5, 0.4685], ["C", 0.0, 0.8333, 0.4685], ["C", 0.0, 0.3333, 0.4685], ["Si", 0.1667, 0.6667, 0.4278], ["Si", 0.3333, 0.0, 0.4278], ["Si", 0.1667, 0.1667, 0.4278], ["Si", 0.3333, 0.5, 0.4278], ["Si", 0.5, 0.8333, 0.4278], ["Si", 0.5, 0.3333, 0.4278], ["Si", 0.6667, 0.6667, 0.4278], ["Si", 0.8333, 0.0, 0.4278], ["Si", 0.6667, 0.1667, 0.4278], ["Si", 0.8333, 0.5, 0.4278], ["Si", 0.0, 0.8333, 0.4278], ["Si", 0.0, 0.3333, 0.4278], ["C", 1.0, 0.5, 0.4144], ["C", 0.1667, 0.8333, 0.4144], ["C", 0.0, 0.0, 0.4144], ["C", 0.1667, 0.3333, 0.4144], ["C", 0.3333, 0.6667, 0.4144], ["C", 0.3333, 0.1667, 0.4144], ["C", 0.5, 0.5, 0.4144], ["C", 0.6667, 0.8333, 0.4144], ["C", 0.5, 1.0, 0.4144], ["C", 0.6667, 0.3333, 0.4144], ["C", 0.8333, 0.6667, 0.4144], ["C", 0.8333, 0.1667, 0.4144], ["Si", 1.0, 0.5, 0.3736], ["Si", 0.1667, 0.8333, 0.3736], ["Si", 0.0, 0.0, 0.3736], ["Si", 0.1667, 0.3333, 0.3736], ["Si", 0.3333, 0.6667, 0.3736], ["Si", 0.3333, 0.1667, 0.3736], ["Si", 0.5, 0.5, 0.3736], ["Si", 0.6667, 0.8333, 0.3736], ["Si", 0.5, 1.0, 0.3736], ["Si", 0.6667, 0.3333, 0.3736], ["Si", 0.8333, 0.6667, 0.3736], ["Si", 0.8333, 0.1667, 0.3736], ["C", 0.1667, 0.6667, 0.36], ["C", 0.3333, 0.0, 0.36], ["C", 0.1667, 0.1667, 0.36], ["C", 0.3333, 0.5, 0.36], ["C", 0.5, 0.8333, 0.36], ["C", 0.5, 0.3333, 0.36], ["C", 0.6667, 0.6667, 0.36], ["C", 0.8333, 0.0, 0.36], ["C", 0.6667, 0.1667, 0.36], ["C", 0.8333, 0.5, 0.36], ["C", 0.0, 0.8333, 0.36], ["C", 0.0, 0.3333, 0.36], ["H", 0.1667, 0.6667, 0.3369], ["H", 0.3333, 0.0, 0.3369], ["H", 0.1667, 0.1667, 0.3369], ["H", 0.3333, 0.5, 0.3369], ["H", 0.5, 0.8333, 0.3369], ["H", 0.5, 0.3333, 0.3369], ["H", 0.6667, 0.6667, 0.3369], ["H", 0.8333, 0.0, 0.3369], ["H", 0.6667, 0.1667, 0.3369], ["H", 0.8333, 0.5, 0.3369], ["H", 0.0, 0.8333, 0.3369], ["H", 0.0, 0.3333, 0.3369], ["Si", 0.0024, 0.5047, 0.9984], ["Si", 0.1598, 0.8308, 0.0001], ["Si", 0.9961, 0.9982, 0.9995], ["Si", 0.1596, 0.3302, 0.9992], ["Si", 0.3386, 0.6685, 0.9979], ["Si", 0.3291, 0.1687, 0.0003], ["Si", 0.5002, 0.499, 0.0011], ["Si", 0.6673, 0.8304, 0.0017], ["Si", 0.4949, 0.004, 0.0017], ["Si", 0.664, 0.3335, 0.9983], ["Si", 0.8304, 0.6663, 0.0014], ["Si", 0.8193, 0.1547, 0.9992], ["C", 0.1707, 0.6677, 0.0126], ["C", 0.3263, 0.9992, 0.0133], ["C", 0.1621, 0.1665, 0.0133], ["C", 0.3302, 0.4987, 0.0119], ["C", 0.4997, 0.8352, 0.0127], ["C", 0.4988, 0.3322, 0.0135], ["C", 0.6642, 0.6644, 0.0158], ["C", 0.8317, 0.9983, 0.014], ["C", 0.6635, 0.1687, 0.014], ["C", 0.8331, 0.4993, 0.0124], ["C", 0.9968, 0.833, 0.014], ["C", 0.9918, 0.3301, 0.0111], ["Si", 0.1681, 0.6668, 0.0538], ["Si", 0.3315, 0.9997, 0.0542], ["Si", 0.1655, 0.1665, 0.054], ["Si", 0.3325, 0.4999, 0.0537], ["Si", 0.4995, 0.8331, 0.054], ["Si", 0.5003, 0.3331, 0.0541], ["Si", 0.6666, 0.6662, 0.0552], ["Si", 0.8334, 0.9998, 0.0544], ["Si", 0.6667, 0.1678, 0.0543], ["Si", 0.8332, 0.4993, 0.0537], ["Si", 0.9993, 0.8335, 0.0544], ["Si", 0.9977, 0.3324, 0.0533], ["C", 0.1667, 0.5, 0.0677], ["C", 0.3333, 0.8333, 0.0677], ["C", 0.1667, 1.0, 0.0677], ["C", 0.3333, 0.3333, 0.0677], ["C", 0.5, 0.6667, 0.0677], ["C", 0.5, 0.1667, 0.0677], ["C", 0.6667, 0.5, 0.0677], ["C", 0.8333, 0.8333, 0.0677], ["C", 0.6667, 1.0, 0.0677], ["C", 0.8333, 0.3333, 0.0677], ["C", 0.0, 0.6667, 0.0677], ["C", 0.0, 0.1667, 0.0677], ["Si", 0.1667, 0.5, 0.1085], ["Si", 0.3333, 0.8333, 0.1085], ["Si", 0.1667, 1.0, 0.1085], ["Si", 0.3333, 0.3333, 0.1085], ["Si", 0.5, 0.6667, 0.1085], ["Si", 0.5, 0.1667, 0.1085], ["Si", 0.6667, 0.5, 0.1085], ["Si", 0.8333, 0.8333, 0.1085], ["Si", 0.6667, 1.0, 0.1085], ["Si", 0.8333, 0.3333, 0.1085], ["Si", 0.0, 0.6667, 0.1085], ["Si", 0.0, 0.1667, 0.1085], ["C", 0.1667, 0.6667, 0.1221], ["C", 0.3333, 0.0, 0.1221], ["C", 0.1667, 0.1667, 0.1221], ["C", 0.3333, 0.5, 0.1221], ["C", 0.5, 0.8333, 0.1221], ["C", 0.5, 0.3333, 0.1221], ["C", 0.6667, 0.6667, 0.1221], ["C", 0.8333, 0.0, 0.1221], ["C", 0.6667, 0.1667, 0.1221], ["C", 0.8333, 0.5, 0.1221], ["C", 0.0, 0.8333, 0.1221], ["C", 0.0, 0.3333, 0.1221], ["Si", 0.1667, 0.6667, 0.1628], ["Si", 0.3333, 0.0, 0.1628], ["Si", 0.1667, 0.1667, 0.1628], ["Si", 0.3333, 0.5, 0.1628], ["Si", 0.5, 0.8333, 0.1628], ["Si", 0.5, 0.3333, 0.1628], ["Si", 0.6667, 0.6667, 0.1628], ["Si", 0.8333, 0.0, 0.1628], ["Si", 0.6667, 0.1667, 0.1628], ["Si", 0.8333, 0.5, 0.1628], ["Si", 0.0, 0.8333, 0.1628], ["Si", 0.0, 0.3333, 0.1628], ["C", 1.0, 0.5, 0.1763], ["C", 0.1667, 0.8333, 0.1763], ["C", 0.0, 0.0, 0.1763], ["C", 0.1667, 0.3333, 0.1763], ["C", 0.3333, 0.6667, 0.1763], ["C", 0.3333, 0.1667, 0.1763], ["C", 0.5, 0.5, 0.1763], ["C", 0.6667, 0.8333, 0.1763], ["C", 0.5, 1.0, 0.1763], ["C", 0.6667, 0.3333, 0.1763], ["C", 0.8333, 0.6667, 0.1763], ["C", 0.8333, 0.1667, 0.1763], ["Si", 1.0, 0.5, 0.2171], ["Si", 0.1667, 0.8333, 0.2171], ["Si", 0.0, 0.0, 0.2171], ["Si", 0.1667, 0.3333, 0.2171], ["Si", 0.3333, 0.6667, 0.2171], ["Si", 0.3333, 0.1667, 0.2171], ["Si", 0.5, 0.5, 0.2171], ["Si", 0.6667, 0.8333, 0.2171], ["Si", 0.5, 1.0, 0.2171], ["Si", 0.6667, 0.3333, 0.2171], ["Si", 0.8333, 0.6667, 0.2171], ["Si", 0.8333, 0.1667, 0.2171], ["C", 0.1667, 0.6667, 0.2307], ["C", 0.3333, 0.0, 0.2307], ["C", 0.1667, 0.1667, 0.2307], ["C", 0.3333, 0.5, 0.2307], ["C", 0.5, 0.8333, 0.2307], ["C", 0.5, 0.3333, 0.2307], ["C", 0.6667, 0.6667, 0.2307], ["C", 0.8333, 0.0, 0.2307], ["C", 0.6667, 0.1667, 0.2307], ["C", 0.8333, 0.5, 0.2307], ["C", 0.0, 0.8333, 0.2307], ["C", 0.0, 0.3333, 0.2307], ["H", 0.1667, 0.6667, 0.2537], ["H", 0.3333, 0.0, 0.2537], ["H", 0.1667, 0.1667, 0.2537], ["H", 0.3333, 0.5, 0.2537], ["H", 0.5, 0.8333, 0.2537], ["H", 0.5, 0.3333, 0.2537], ["H", 0.6667, 0.6667, 0.2537], ["H", 0.8333, 0.0, 0.2537], ["H", 0.6667, 0.1667, 0.2537], ["H", 0.8333, 0.5, 0.2537], ["H", 0.0, 0.8333, 0.2537], ["H", 0.0, 0.3333, 0.2537], ["Si", 0.9618, 0.3243, 0.7471], ["O", 0.27, 0.4764, 0.799], ["O", 0.7388, 0.4571, 0.7669], ["O", 0.5289, 0.4875, 0.6253], ["P", 0.2983, 0.9619, 0.7459], ["Si", 0.5643, 0.0148, 0.7694], ["O", 0.2786, 0.3214, 0.9223], ["O", 0.6615, 0.334, 0.9629], ["O", 0.3645, 0.9767, 0.6631], ["O", 0.146, 0.3374, 0.626], ["O", 0.122, 0.4406, 0.9178], ["O", 0.4956, 0.8549, 0.8517], ["O", 0.4343, 0.9383, 0.7458], ["O", 0.5123, 0.9794, 0.8031], ["P", 0.1357, 0.3224, 0.9301], ["O", 0.1707, 0.8221, 0.7332], ["O", 0.9184, 0.1937, 0.7186], ["O", 0.9488, 0.7092, 0.7667], ["O", 0.9753, 0.9746, 0.6273], ["Si", 0.6255, 0.0477, 0.9454], ["O", 0.2531, 0.7536, 0.9263], ["O", 0.4646, 0.2341, 0.9184], ["O", 0.3207, 0.7312, 0.8112], ["O", 0.1506, 0.9751, 0.8673], ["O", 0.3557, 0.5866, 0.8494], ["O", 0.9348, 0.0029, 0.7761], ["O", 0.3834, 0.4242, 0.7518], ["P", 0.8811, 0.6579, 0.6814], ["O", 0.6944, 0.9891, 0.7629], ["P", 0.2633, 0.5663, 0.8225], ["Si", 0.3092, 0.1895, 0.9314], ["O", 0.0059, 0.6609, 0.6678], ["O", 0.1474, 0.9939, 0.6668], ["O", 0.6686, 0.8064, 0.9668], ["O", 0.7312, 0.4396, 0.9089], ["O", 0.8651, 0.8807, 0.9142], ["P", 0.8882, 0.1666, 0.687], ["O", 0.0086, 0.1668, 0.923], ["O", 0.0617, 0.7775, 0.8266], ["O", 0.9777, 0.3195, 0.6719], ["O", 0.7361, 0.0901, 0.6744], ["O", 0.1644, 0.0409, 0.9228], ["O", 0.3315, 0.9492, 0.8373], ["P", 0.3894, 0.7427, 0.9298], ["P", 0.2959, 0.4935, 0.7545], ["O", 0.3419, 0.0808, 0.7203], ["O", 0.8612, 0.7917, 0.672], ["P", 0.683, 0.319, 0.7479], ["O", 0.5254, 0.5185, 0.9663], ["O", 0.1776, 0.859, 0.6253], ["O", 0.4944, 0.0232, 0.9669], ["O", 0.5096, 0.8595, 0.6682], ["O", 0.5339, 0.8883, 0.9296], ["O", 0.9001, 0.5387, 0.8091], ["Si", 0.0925, 0.6809, 0.9428], ["O", 0.0021, 0.4793, 0.6247], ["Si", 0.6757, 0.4989, 0.639], ["Si", 0.0009, 0.3375, 0.6374], ["Si", 0.9997, 0.7979, 0.7343], ["O", 0.5725, 0.319, 0.7264], ["O", 0.9851, 0.6565, 0.9173], ["O", 0.8317, 0.7, 0.8806], ["O", 0.9872, 0.9933, 0.9648], ["O", 0.7711, 0.104, 0.9651], ["O", 0.3371, 0.6462, 0.7525], ["O", 0.6369, 0.813, 0.627], ["O", 0.6743, 0.3546, 0.6258], ["O", 0.6089, 0.1893, 0.768], ["O", 0.1351, 0.8141, 0.9653], ["Si", 0.5522, 0.0295, 0.6637], ["P", 0.724, 0.7478, 0.8925], ["O", 0.6682, 0.8549, 0.8856], ["Si", 0.0005, 0.009, 0.9295], ["P", 0.841, 0.0578, 0.7857], ["Si", 0.4986, 0.7155, 0.87], ["O", 0.4956, 0.6216, 0.6667], ["O", 0.0007, 0.9298, 0.7211], ["P", 0.4657, 0.2036, 0.7023], ["O", 0.648, 0.6494, 0.9201], ["O", 0.6647, 0.1693, 0.9215], ["P", 0.4183, 0.8788, 0.8264], ["O", 0.1063, 0.52, 0.8308], ["O", 0.8119, 0.6649, 0.9662], ["O", 0.7827, 0.0468, 0.8149], ["O", 0.8826, 0.6487, 0.7147], ["O", 0.1357, 0.3887, 0.7432], ["O", 0.1591, 0.7294, 0.8656], ["O", 0.3207, 0.1314, 0.6265], ["Si", 0.9789, 0.9537, 0.6624], ["O", 0.3267, 0.1823, 0.9659], ["O", 0.1453, 0.3274, 0.9642], ["Si", 0.668, 0.6635, 0.954], ["Si", 0.6321, 0.3003, 0.9279], ["O", 0.8101, 0.641, 0.6234], ["P", 0.9073, 0.5567, 0.7767], ["Si", 0.8641, 0.5744, 0.8925], ["O", 0.9594, 0.0802, 0.6762], ["Si", 0.0189, 0.6092, 0.8385], ["O", 0.8624, 0.1933, 0.6239], ["O", 0.5647, 0.145, 0.6903], ["O", 0.7253, 0.5254, 0.6726], ["O", 0.9944, 0.4969, 0.7625], ["O", 0.0261, 0.536, 0.9634], ["O", 0.9027, 0.2273, 0.7755], ["P", 0.1688, 0.8675, 0.8518], ["O", 0.3654, 0.689, 0.6276], ["O", 0.2778, 0.0126, 0.7736], ["O", 0.4033, 0.6686, 0.903], ["O", 0.3662, 0.6709, 0.9607], ["P", 0.256, 0.9922, 0.6457], ["O", 0.591, 0.6305, 0.8703], ["O", 0.4201, 0.2728, 0.6812], ["P", 0.5012, 0.7364, 0.6492], ["O", 0.9023, 0.5179, 0.8638], ["O", 0.808, 0.3249, 0.7314], ["O", 0.5545, 0.0415, 0.6273]]}, "definitions": "The barrier for holes is the channel's valence edge less the insulator's, and that for electrons is the insulator's conduction edge less the channel's. By our own rule, the glass's valence edge passes over one filled level for every 20 anions, which in oxides usually puts it 0.2 to 0.7 eV under the highest, and with nitrogen can put it further. Its conduction edge passes over up to as many empty levels that are spread over fewer than ten atoms.", "run_times": ["r²SCAN and HSE06 on the channel's crystal (8 atoms): 8 s on 16 vCPUs (Intel Xeon).", "melt, quench and vibrations of the glass with PET-MAD, 6 runs (117 atoms): 1,514 to 3,008 s each on 4 vCPUs (AMD EPYC, Intel Xeon).", "r²SCAN relaxation of the glass in the DFT code, 6 runs (117 atoms): 183 to 1,057 s each on 16 vCPUs (AMD EPYC).", "levels of the glass in the DFT code, once with HSE06 and twice with dielectric-dependent PBE0, 6 runs (117 atoms): 254 to 480 s each on 16 vCPUs (AMD EPYC).", "melt and quench of the insulator on the channel with PET-MAD, 10 runs (284 atoms): 768 to 2,045 s each on 16 vCPUs (AMD EPYC, Intel Xeon).", "r²SCAN relaxation of the stack in the DFT code, 10 runs (380 atoms): 212 to 652 s each on 16 vCPUs (AMD EPYC, Intel Xeon)."]}